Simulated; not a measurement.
{"formula": "NaSi", "space_group": "C2/c", "property": "orbital make-up of the electronic states", "method": {"name": "r²SCAN, with Löwdin's projections of the states", "program": "our DFT code", "known_error": "In our tests on 61 crystals, our DFT code and VASP agreed within 0.05 eV on a centre and 1 point on a share nine times in ten, but another choice of orbitals often changes a share by 10 to 60% of itself, and typically moves a centre by 0.1 eV, or by 0.3 for an early metal's d and 0.7 for a metal's p."}, "notes": ["Our DFT code projects the states on free atoms' orbitals, made orthogonal by Löwdin's method, and our own script averages over energy, so counts and shares are approximate.", "A shell's centre is the mean energy of the middle 80% of its filled states, over all its element's atoms, and its marks are the means around their 10% and 90% points. Its count includes its share of the bonds, so a formally empty shell has one too.", "Energies are from the valence-band top, and states are counted down to −17 eV. A shell may have gaps between its marks, so its centre is a mean and needn't be a level. Weight in a distant band can pull a mark far out, and the centre too.", "The shares of the highest filled and the lowest empty state are means over any states that are degenerate with them. Those within 0.3 eV can differ, since a flatter band nearby can outweigh that state.", "The remaining notes are on the crystal's structure and ground state.", "The gap in r²SCAN is typically 20 to 30% too narrow, by our tests."], "caution": "Some of these results are doubtful; see the notes after them.", "structure": {"cell": {"a": 12.096, "b": 6.43, "c": 11.062, "beta": 118.26}, "sites": [["Na", "8f", 0.1348, 0.0907, 0.4563], ["Na", "8f", 0.1455, 0.3358, 0.1439], ["Si", "8f", 0.0644, 0.1973, 0.6912], ["Si", "8f", 0.0951, 0.4557, 0.8583]], "relaxed_in": "r²SCAN", "starting_structure": "a measured one from the Crystallography Open Database"}, "values": {"filled_shells": {"Si 3p": {"electrons_per_atom": 3.1, "centre_eV": -2.07, "lower_mark_eV": -6.9, "upper_mark_eV": -0.5}}, "shares_within_0.3_eV_of_the_valence_band_top_percent": {"Si 3p": 95, "the rest": 5}, "shares_within_0.3_eV_of_the_conduction_band_bottom_percent": {"Si 3p": 44, "the rest": 56}, "shares_of_the_highest_filled_state_percent": {"Si 3p": 97, "the rest": 3}, "shares_of_the_lowest_empty_state_percent": {"Si 3p": 52, "the rest": 48}}, "ground_state": {"method": "r²SCAN", "program": "our DFT code", "energy_above_hull_meV_per_atom": 0, "magnetic_order": "none"}, "notes_on_the_results": {"notes": ["The rest of the states lies in shells that aren't named, such as most elements' outer s, or in no orbital, as between the atoms. At the conduction-band bottom it is so large that the named shells are a poor description. Most metals' empty p shells aren't projected on, so their neighbours' counts and shares take in part of that weight."]}, "run_times": {"this_property": ["Our DFT code, r²SCAN single point with density of states (16 atoms, 5×5×5 k-mesh, 10×10×10 k-mesh for the density of states): 34 s on 16 vCPUs (AMD EPYC)."]}}